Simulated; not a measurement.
{"material": "amorphous Al₀.₉Hf₀.₁O₁.₅₅ on monolayer MoTe₂", "family": "amorphous insulators on monolayer channels", "design": {"channel": "MoTe2", "host": "Al", "guest": "Hf", "share": 0.1, "nitrogen": 0}, "what": "one cell of amorphous Al₀.₉Hf₀.₁O₁.₅₅", "formula": "Al42Hf5O73", "method": "Quenched from the melt with the learned potential PET-MAD, which also gave the vibrations, and relaxed with its cell in r²SCAN (our DFT code). The gap with vibrations is from one snapshot, so its difference from the gap at rest is noisy. A gap is at Γ. It passes over one filled level for every 20 anions, and up to as many empty ones that are spread over fewer than ten atoms. Our DFT code is version 0.2.0, and VASP is version 6.6.1, in our patched build r10. PET-MAD gives forces in two ways, as the gradient of its energy and by a quicker direct prediction, which needn't agree with it. This cell was quenched with the gradient, and the glasses in the method's own check against measurements with the direct forces. The optical permittivity is from r²SCAN in VASP.", "check_against_measurements": {"summary": "This method failed its check, against 20 barriers for holes by photoemission on MoS₂ and WS₂ of one or more layers. A change of insulator was 1.31 eV off (root mean square), where 0.5 was allowed and predicting no change gives 1.28. The values were 1.0 eV off, and the worst, one each of TiO₂ and ZnO, 2.5 eV. Three changes of channel on silica were 0.95 eV off, against 0.57. Six conduction edges by internal photoemission were from 0.4 eV too low to 1.4 eV too high. These figures are from before hydrogen was tethered to the anions in the melt. The channel's gap, which the barrier for electrons subtracts, is unchecked, as are the density, the permittivity and the bonds.", "properties": {}}, "caveats": ["By our own rule, a cell is partly crystallised if its cations' strongest Bragg peak is over half a perfect crystal's. Glassy ones have 0.15 to 0.4 of it, and some lie between.", "The hybrid's gaps of these glasses can miss those of real films by about 2 eV either way. Silica's is 9.9 eV against a measured 8.9 (Afanas'ev and Stesmans, 2000)."], "quench_ps": 13.8, "partly_crystallised": false, "density_g_cm3": 3.778, "optical_permittivity_zz": 2.839, "gap_ev": {"r2scan": 4.468, "hse06": 5.548, "dielectric_dependent_pbe0": 7.306, "dielectric_dependent_pbe0_with_vibrations": 7.082}, "cations": {"Al": {"anions_around": 4.643, "median_bond_angstrom": 1.814}, "Hf": {"anions_around": 6.0, "median_bond_angstrom": 2.095}}, "largest_force_left_ev_angstrom": 0.03, "structure_from_learned_potential": {"lattice_angstrom": [[11.252, 0.0, 0.0], [0.0, 11.252, 0.0], [0.0, 0.0, 11.252]], "sites_fractional": [["O", 0.6836, 0.7513, 0.5602], ["O", 0.6959, 0.6249, 0.3364], ["O", 0.7918, 0.0239, 0.7231], ["O", 0.537, 0.7798, 0.9296], ["O", 0.7292, 0.7369, 0.088], ["O", 0.884, 0.6071, 0.2112], ["O", 0.2987, 0.7966, 0.1056], ["Al", 0.0961, 0.1277, 0.059], ["O", 0.4011, 0.5768, 0.9779], ["O", 0.6576, 0.2975, 0.9969], ["O", 0.6339, 0.5178, 0.5584], ["O", 0.6777, 0.9987, 0.3272], ["O", 0.8429, 0.4006, 0.5884], ["O", 0.4602, 0.846, 0.692], ["Al", 0.201, 0.9212, 0.52], ["O", 0.8703, 0.612, 0.6805], ["Al", 0.6645, 0.8752, 0.4506], ["Al", 0.8429, 0.6832, 0.3471], ["Hf", 0.8571, 0.2479, 0.4932], ["Hf", 0.3337, 0.9791, 0.0588], ["O", 0.2178, 0.4571, 0.8711], ["Al", 0.8347, 0.9822, 0.3444], ["Al", 0.5106, 0.2471, 0.0089], ["Al", 0.7054, 0.3512, 0.1392], ["Al", 0.875, 0.034, 0.8686], ["Hf", 0.2411, 0.2843, 0.9243], ["Al", 0.0067, 0.3507, 0.1062], ["O", 0.9762, 0.4124, 0.8121], ["O", 0.9566, 0.1936, 0.6527], ["Al", 0.1031, 0.1819, 0.5853], ["Al", 0.3135, 0.68, 0.4714], ["Al", 0.8604, 0.5232, 0.8103], ["O", 0.2408, 0.3429, 0.3436], ["O", 0.0427, 0.2761, 0.4659], ["Hf", 0.2197, 0.4176, 0.5412], ["Hf", 0.5486, 0.0932, 0.2421], ["Al", 0.9324, 0.001, 0.6295], ["O", 0.3287, 0.4819, 0.6656], ["O", 0.4508, 0.9364, 0.2041], ["O", 0.5484, 0.7921, 0.3891], ["Al", 0.7322, 0.2794, 0.8652], ["O", 0.4492, 0.6122, 0.5046], ["Al", 0.9368, 0.5212, 0.57], ["O", 0.0353, 0.2112, 0.1847], ["O", 0.3246, 0.745, 0.331], ["Al", 0.6897, 0.3904, 0.6331], ["O", 0.0667, 0.4912, 0.057], ["O", 0.4164, 0.2681, 0.8788], ["O", 0.1751, 0.01, 0.1428], ["Al", 0.4568, 0.7895, 0.262], ["Al", 0.9894, 0.2557, 0.8007], ["O", 0.0079, 0.0048, 0.7825], ["Al", 0.1565, 0.0473, 0.7986], ["Al", 0.2019, 0.775, 0.2359], ["O", 0.0871, 0.0264, 0.5564], ["O", 0.2225, 0.5576, 0.4299], ["O", 0.2457, 0.9641, 0.7047], ["O", 0.0091, 0.7916, 0.0912], ["Al", 0.9243, 0.917, 0.0782], ["O", 0.2548, 0.2325, 0.5505], ["O", 0.9793, 0.0411, 0.0028], ["Al", 0.6636, 0.0955, 0.6615], ["Al", 0.1007, 0.2671, 0.3195], ["O", 0.1686, 0.1219, 0.3497], ["O", 0.4108, 0.191, 0.3124], ["O", 0.4759, 0.1059, 0.0657], ["O", 0.7386, 0.4203, 0.7939], ["Al", 0.3053, 0.1473, 0.4243], ["Al", 0.3452, 0.5532, 0.8217], ["O", 0.9415, 0.9829, 0.2323], ["O", 0.652, 0.2242, 0.212], ["O", 0.506, 0.6687, 0.1758], ["O", 0.8573, 0.3872, 0.1325], ["O", 0.4565, 0.3517, 0.1079], ["Al", 0.3419, 0.323, 0.215], ["O", 0.9205, 0.5721, 0.4246], ["O", 0.1451, 0.8782, 0.3543], ["Al", 0.6969, 0.8033, 0.9553], ["O", 0.7996, 0.9259, 0.9682], ["Al", 0.4935, 0.2386, 0.7452], ["O", 0.1254, 0.6422, 0.2183], ["O", 0.2486, 0.2608, 0.0985], ["Al", 0.6032, 0.647, 0.4665], ["O", 0.0788, 0.4752, 0.6097], ["O", 0.6997, 0.2308, 0.5826], ["O", 0.813, 0.8313, 0.3803], ["Al", 0.4559, 0.9766, 0.5979], ["O", 0.493, 0.6032, 0.7565], ["Al", 0.0679, 0.5037, 0.9023], ["O", 0.8248, 0.3444, 0.3537], ["O", 0.1463, 0.2083, 0.7601], ["Al", 0.1908, 0.5115, 0.279], ["O", 0.3425, 0.8924, 0.909], ["Al", 0.3775, 0.7395, 0.9705], ["O", 0.8612, 0.1969, 0.8729], ["O", 0.3297, 0.488, 0.2083], ["O", 0.3419, 0.0022, 0.4858], ["O", 0.6302, 0.1834, 0.7997], ["O", 0.9119, 0.8485, 0.6133], ["O", 0.9456, 0.6076, 0.9169], ["O", 0.4757, 0.1121, 0.6653], ["Al", 0.8044, 0.7558, 0.6642], ["Al", 0.5553, 0.7456, 0.7734], ["Al", 0.4592, 0.5188, 0.1164], ["Al", 0.8986, 0.4638, 0.2892], ["O", 0.7133, 0.7588, 0.798], ["Al", 0.3088, 0.8288, 0.7447], ["O", 0.0515, 0.4182, 0.2662], ["O", 0.2175, 0.0926, 0.9403], ["Al", 0.4865, 0.5135, 0.6268], ["O", 0.0596, 0.2689, 0.9681], ["O", 0.61, 0.9821, 0.5544], ["O", 0.53, 0.3674, 0.6725], ["Al", 0.6629, 0.6347, 0.1801], ["Al", 0.0001, 0.6373, 0.1039], ["O", 0.2861, 0.6989, 0.8303], ["O", 0.2558, 0.7815, 0.5768], ["Al", 0.0957, 0.0044, 0.2782], ["O", 0.8692, 0.0637, 0.472], ["O", 0.6274, 0.4889, 0.1397]]}, "structure_after_r2scan": {"lattice_angstrom": [[11.308, -0.021, -0.379], [-0.021, 11.311, -0.121], [-0.379, -0.121, 10.988]], "sites_fractional": [["O", 0.6866, 0.7513, 0.5569], ["O", 0.6966, 0.6238, 0.3335], ["O", 0.7916, 0.0285, 0.7186], ["O", 0.5412, 0.7812, 0.9307], ["O", 0.7269, 0.7298, 0.0932], ["O", 0.8946, 0.611, 0.2085], ["O", 0.3017, 0.7938, 0.1047], ["Al", 0.1068, 0.1328, 0.0651], ["O", 0.4043, 0.5749, 0.9747], ["O", 0.662, 0.2986, 0.0024], ["O", 0.6303, 0.5158, 0.5534], ["O", 0.6791, 0.9983, 0.3135], ["O", 0.8385, 0.4037, 0.5791], ["O", 0.4619, 0.8491, 0.6909], ["Al", 0.1949, 0.9219, 0.5273], ["O", 0.8719, 0.614, 0.6879], ["Al", 0.6664, 0.8705, 0.4436], ["Al", 0.8427, 0.6835, 0.3425], ["Hf", 0.852, 0.2531, 0.4823], ["Hf", 0.3284, 0.976, 0.0601], ["O", 0.2278, 0.4496, 0.8733], ["Al", 0.8339, 0.979, 0.339], ["Al", 0.5223, 0.2406, 0.0273], ["Al", 0.7121, 0.3523, 0.1598], ["Al", 0.8788, 0.0387, 0.8693], ["Hf", 0.2639, 0.2839, 0.9445], ["Al", 0.0039, 0.3478, 0.099], ["O", 0.979, 0.4137, 0.8134], ["O", 0.9529, 0.2013, 0.648], ["Al", 0.1005, 0.185, 0.5882], ["Al", 0.3096, 0.6829, 0.47], ["Al", 0.8666, 0.5244, 0.8172], ["O", 0.2389, 0.3464, 0.3502], ["O", 0.0374, 0.2806, 0.4636], ["Hf", 0.2107, 0.4187, 0.5413], ["Hf", 0.5386, 0.0915, 0.2523], ["Al", 0.9289, 0.005, 0.6267], ["O", 0.3327, 0.481, 0.6633], ["O", 0.4405, 0.9403, 0.2166], ["O", 0.5467, 0.7876, 0.3799], ["Al", 0.738, 0.2853, 0.8729], ["O", 0.4483, 0.6175, 0.5027], ["Al", 0.9351, 0.524, 0.5749], ["O", 0.0259, 0.2121, 0.182], ["O", 0.3137, 0.7499, 0.3297], ["Al", 0.6882, 0.3892, 0.6289], ["O", 0.0791, 0.4798, 0.0617], ["O", 0.4233, 0.249, 0.8762], ["O", 0.1748, 0.0037, 0.1501], ["Al", 0.4387, 0.7873, 0.2553], ["Al", 0.9948, 0.2556, 0.8047], ["O", 0.0078, 0.0159, 0.7821], ["Al", 0.158, 0.0513, 0.7969], ["Al", 0.185, 0.7808, 0.2252], ["O", 0.0806, 0.0301, 0.5542], ["O", 0.2185, 0.5586, 0.4332], ["O", 0.239, 0.9615, 0.7045], ["O", 0.03, 0.7958, 0.1076], ["Al", 0.9387, 0.9188, 0.0792], ["O", 0.2525, 0.2352, 0.5586], ["O", 0.9883, 0.0408, 0.0041], ["Al", 0.6645, 0.1019, 0.6511], ["Al", 0.0995, 0.2683, 0.3193], ["O", 0.1671, 0.1269, 0.3547], ["O", 0.409, 0.1937, 0.3285], ["O", 0.4708, 0.0994, 0.0704], ["O", 0.7447, 0.4226, 0.7954], ["Al", 0.306, 0.1468, 0.4377], ["Al", 0.3488, 0.5513, 0.8169], ["O", 0.9408, 0.9852, 0.2332], ["O", 0.6149, 0.2352, 0.2002], ["O", 0.4955, 0.6681, 0.1697], ["O", 0.8575, 0.3942, 0.1169], ["O", 0.4209, 0.3456, 0.0818], ["Al", 0.3403, 0.317, 0.2276], ["O", 0.918, 0.5715, 0.4257], ["O", 0.1366, 0.8777, 0.3599], ["Al", 0.7007, 0.8031, 0.9602], ["O", 0.8086, 0.9217, 0.9705], ["Al", 0.4962, 0.238, 0.7413], ["O", 0.1337, 0.6359, 0.2125], ["O", 0.2395, 0.2401, 0.1206], ["Al", 0.6008, 0.6459, 0.4612], ["O", 0.0785, 0.4811, 0.6163], ["O", 0.698, 0.2327, 0.5656], ["O", 0.8122, 0.8313, 0.3765], ["Al", 0.462, 0.972, 0.5907], ["O", 0.4979, 0.603, 0.7567], ["Al", 0.0828, 0.4968, 0.9059], ["O", 0.8066, 0.35, 0.326], ["O", 0.1487, 0.2085, 0.7596], ["Al", 0.1939, 0.5076, 0.2779], ["O", 0.3462, 0.89, 0.908], ["Al", 0.3854, 0.7377, 0.9711], ["O", 0.8668, 0.2019, 0.8773], ["O", 0.3375, 0.4803, 0.2201], ["O", 0.3348, 0.9986, 0.4882], ["O", 0.6404, 0.1914, 0.7897], ["O", 0.91, 0.8511, 0.6193], ["O", 0.9616, 0.6084, 0.929], ["O", 0.484, 0.1134, 0.6498], ["Al", 0.8065, 0.7579, 0.6694], ["Al", 0.5563, 0.7457, 0.7724], ["Al", 0.4506, 0.5115, 0.1159], ["Al", 0.9025, 0.4687, 0.2832], ["O", 0.7147, 0.7594, 0.8003], ["Al", 0.3102, 0.8292, 0.7428], ["O", 0.05, 0.4186, 0.2707], ["O", 0.2224, 0.0925, 0.9454], ["Al", 0.4874, 0.5132, 0.6226], ["O", 0.0722, 0.2673, 0.9659], ["O", 0.6096, 0.9815, 0.541], ["O", 0.5306, 0.366, 0.6665], ["Al", 0.6487, 0.6332, 0.1765], ["Al", 0.0057, 0.6349, 0.1003], ["O", 0.2919, 0.6968, 0.8236], ["O", 0.2534, 0.7811, 0.5782], ["Al", 0.0958, 0.0051, 0.2842], ["O", 0.8626, 0.0678, 0.4693], ["O", 0.6137, 0.4814, 0.1466]]}, "run_times": ["r²SCAN and HSE06 on the channel in our DFT code, 2 runs (3 to 12 atoms): 17 to 235 s each on 16 vCPUs (AMD EPYC, Intel Xeon).", "melt and quench of the film with PET-MAD, 16 runs (175 atoms): 2,437 to 3,177 s each on 4 vCPUs (AMD EPYC).", "relaxation of the sheet on the film with PET-MAD and D3, 16 runs (211 atoms): 517 to 1,259 s each on 4 vCPUs (AMD EPYC).", "r²SCAN+rVV10 relaxation of the stack in our DFT code, 16 runs (211 atoms): 103 to 193 s each on 16 vCPUs (AMD EPYC, Intel Xeon).", "melt, quench and vibrations of the glass with PET-MAD, on its energy's gradient, 6 runs (120 atoms): 5,559 to 5,728 s each on 4 vCPUs (AMD EPYC).", "r²SCAN relaxation of the glass in our DFT code, 6 runs (120 atoms): 136 to 316 s each on 16 vCPUs (AMD EPYC, Intel Xeon).", "levels of the glass in our DFT code, once with HSE06 and twice with dielectric-dependent PBE0, 6 runs (120 atoms): 265 to 451 s each on 16 vCPUs (AMD EPYC, Intel Xeon)."]}